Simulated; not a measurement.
{"series": "Films of Al2La (C15) with diffuse faces", "what_changes": "the face and the current's direction", "about": "These values are gathered from the members' own records, and the series may have further members that aren't given here. A pair of members is compared in the methods that have both. The methods disagree on it if two put it in opposite orders, each by more than any stated margin, and it's otherwise too close to tell if one is within that margin. Signs are counted likewise. A percentage is null where the mean size is within the margin. Agreement between methods doesn't show that they're right.", "quantities": [{"quantity": "the resistivity at 10 nm and 295 K, in µΩ cm", "methods_and_checks": ["Plane-wave PAW DFT, on perfect crystals, each at its functional's own 0 K lattice. Each film or square line is a flawless single crystal at 295 K, with the bulk's bands, and with walls that are assumed to scatter every electron diffusely. Grain boundaries, liners, surface states and confinement are left out, so the narrowest widths only show that model's limit. It's solved in the relaxation-time approximation, in which each state takes the transport time of the nearest patch of the Fermi surface in the bulk's full Boltzmann solution for scattering by phonons. A mean is over 192 evenly spread orientations, as for long grains in series. This model passed its lab check on elemental metals' films. With diffuse faces the main method differed from 16 measured rises in resistivity of thin single-crystal films, of 6 elemental metals and nearly all from one laboratory, by 39% on average (12 too low), where our limit for passing is 50%, and gave about half of the one magnet's. It differed from 12 less certain values by a factor of 1.5 on average. An earlier study of this model missed a stricter limit on more films. Lines are unchecked. No compound has a firm check. The indices count a conventional cell whose a, b and c are 8.13, 8.13 and 8.13 Å."], "members": [{"member": "(001), with the current along [110]", "r²SCAN": 60.8, "PBEsol": 58.4, "RPBE": 65.5, "r²SCAN with spin–orbit coupling": 61.8}, {"member": "(001), with the current at right angles to [110]", "r²SCAN": 60.8, "PBEsol": 58.4, "RPBE": 65.5, "r²SCAN with spin–orbit coupling": 61.8}, {"member": "(110), with the current along [1-10]", "r²SCAN": 57.9, "PBEsol": 56.1, "RPBE": 63.0, "r²SCAN with spin–orbit coupling": 58.6}, {"member": "(110), with the current at right angles to [1-10]", "r²SCAN": 60.2, "PBEsol": 57.8, "RPBE": 64.9, "r²SCAN with spin–orbit coupling": 61.1}, {"member": "(111), with the current along [10-1]", "r²SCAN": 59.1, "PBEsol": 57.2, "RPBE": 64.2, "r²SCAN with spin–orbit coupling": 59.9}, {"member": "(111), with the current at right angles to [10-1]", "r²SCAN": 59.1, "PBEsol": 57.2, "RPBE": 64.2, "r²SCAN with spin–orbit coupling": 59.9}], "agreement": {"margin": 0.6, "all methods": {"on_each_member's_sign": {"agree": 6, "disagree": 0}, "on_each_pair's_order": {"agree": 9, "disagree": 0, "too_close_to_tell": 6}}, "PBEsol against r²SCAN": {"on_each_member's_sign": {"agree": 6, "disagree": 0}, "on_each_pair's_order": {"agree": 9, "disagree": 0, "too_close_to_tell": 6}, "mean_difference": -2.13, "mean_absolute_difference_as_percent_of_the_mean_size": 3.6, "mean_absolute_difference_in_changes_between_members_as_percent_of_their_mean_size": 24.2}, "RPBE against r²SCAN": {"on_each_member's_sign": {"agree": 6, "disagree": 0}, "on_each_pair's_order": {"agree": 11, "disagree": 0, "too_close_to_tell": 4}, "mean_difference": 4.9, "mean_absolute_difference_as_percent_of_the_mean_size": 8.2, "mean_absolute_difference_in_changes_between_members_as_percent_of_their_mean_size": 17.4}, "r²SCAN with spin–orbit coupling against r²SCAN": {"on_each_member's_sign": {"agree": 6, "disagree": 0}, "on_each_pair's_order": {"agree": 11, "disagree": 0, "too_close_to_tell": 4}, "mean_difference": 0.867, "mean_absolute_difference_as_percent_of_the_mean_size": 1.5, "mean_absolute_difference_in_changes_between_members_as_percent_of_their_mean_size": 10.6}}}]}